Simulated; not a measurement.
{"material": "amorphous SiO₂/largely crystalline HfO₂ with an oxide layer of 50% La and 50% Li", "family": "dipole layers between amorphous silica and largely crystalline hafnia", "design": {"dopant": "La", "codopant": "Li", "share": 50}, "added_cations_1e14_per_cm2": {"La": 3.63, "Li": 3.63}, "method": "Learned potentials made this structure. NEP89 quenched the two films, and PET-MAD relaxed them, and then, with every mass set to 25 u, melted the middle of the stack at 5000 K, held it at 3200 K for 4.5 ps, cooled it to 1400 K in 9 ps and then to 100 K, and relaxed it. r²SCAN at 500 eV (PAW, Γ point, dipole correction) then relaxed it for up to 12 steps, towards 0.12 eV/Å. Atoms tagged 0 stayed where the potentials put them, and those tagged 2 moved as one body. The undoped stacks' and crystalline oxides' values were calculated beforehand in the DFT code, with the same PAW files. A threshold shift is the vacuum step of a blank, which is the same stack with a layer of HfO₂, less this stack's.", "check_against_measurements": "This method missed its check: for six elements, differences between mean shifts were 0.32 V off, where 0.25 was allowed and predicting no change gives 0.44. That supports a large change's direction, and not its size. The other quantities are unchecked. No measured shift was compared for Li.", "limits": "There is no silicon channel, gate metal or fixed charge, and the layer was put at the interface by hand. The potentials have no explicit long-range electrostatics. PET-MAD's energies favour large dipoles more than r²SCAN's do, so it probably exaggerates differences between layers. The slab's free faces can set its gap. The melt's height is fixed by an assumed volume for each oxide, which the added thickness mostly repeats.", "note": "This is one small glass. Its step scatters from glass to glass by 0.6 to 1.2 V, depending on the layer, so only the mean of many is a prediction. A state's shares are as the DFT code divides it among the atoms, and another division would give other shares.", "zero_of_the_shifts": "The blank only adds HfO₂ to HfO₂, which should shift nothing, yet its vacuum step lies 0.26 ± 0.05 V from that of the stack with no layer, for an unknown cause. So the zero of these shifts is unsure by about that much, and those from the blank were mostly more negative than the measured ones.", "threshold_shift_of_all_cells_V": {"mean": -0.989, "standard_error": 0.079, "cells": 128, "mean_from_the_stack_with_no_layer": -0.724}, "r2SCAN": {"vacuum_step_hafnia_less_silica_eV": 0.32, "slab_gap_eV": 3.965, "highest_filled_state_shares": {"O": 0.96, "Si": 0.0, "Hf": 0.04, "Li": 0.0, "La": 0.0}, "lowest_empty_state_shares": {"O": 0.67, "Si": 0.2, "Hf": 0.02, "Li": 0.04, "La": 0.08}, "threshold_shift_V": -1.942, "largest_force_left_eV_per_angstrom": 0.643, "dopants": {"La": {"effective_coordination_number": 4.88, "oxygen_bond_angstrom": 2.421, "share_of_its_oxygens_on_Si": 0.38, "share_of_its_oxygens_on_Hf": 0.62}, "Li": {"effective_coordination_number": 3.13, "oxygen_bond_angstrom": 1.992, "share_of_its_oxygens_on_Si": 0.64, "share_of_its_oxygens_on_Hf": 0.29}}, "Si_O_Si_bridges": 43, "oxygens_on_one_Si": 10, "O_O_bonds": 0}, "structure_from_the_learned_potentials": {"cell_angstrom": [10.5, 10.5, 28.0], "elements": "O Si O Si O O O Si Si Si Si O O O O O O O Si O O O O O O O O Si Si O O O Si Si Si Si O O O O O Si O Si Si O O Si O O O Si Si Si O O Si O O O O O O O O O O Si Si O O Si O O O O Hf O Hf O Hf O O O O O O O Hf O O O O Hf O Hf Hf Hf Hf Hf O O O O O O O O Hf Hf O O O O O O O O Hf Hf O O Hf O Hf O O Hf O Hf O Hf O O Hf O Hf O Hf Hf O Hf O O O Li O Li O O La La La La O Li O O Li O", "tags": "1110001101110111100011001101110100101100111100011110000000010000010000011221121111111212211212212211222212111121112221121222222221121121221211221111111111111111", "positions_angstrom": [[2.766, 0.796, 13.415], [1.001, 6.454, 14.211], [6.179, 2.659, 9.188], [8.991, 2.382, 6.138], [5.299, 9.043, 7.037], [9.316, 6.219, 5.052], [9.094, 7.327, 11.48], [7.67, 0.663, 11.284], [4.609, 7.704, 7.62], [0.31, 4.319, 10.1], [5.377, 2.408, 10.584], [8.389, 1.2, 12.593], [9.418, 9.768, 7.399], [9.201, 1.738, 14.942], [7.143, 5.425, 9.625], [3.218, 7.382, 11.357], [4.074, 5.365, 9.467], [3.86, 3.095, 7.925], [1.38, 1.75, 6.497], [6.755, 5.609, 5.044], [1.185, 2.996, 15.42], [4.86, 7.773, 9.242], [10.026, 8.776, 5.051], [5.055, 3.831, 5.786], [3.815, 2.11, 10.278], [8.343, 1.295, 9.918], [8.08, 2.36, 7.492], [4.285, 6.707, 10.424], [9.44, 5.909, 12.193], [7.925, 9.548, 11.041], [10.437, 7.407, 7.25], [6.081, 1.071, 11.257], [5.292, 5.45, 5.718], [2.692, 6.386, 6.069], [2.82, 1.096, 9.329], [8.342, 5.941, 8.678], [5.581, 6.339, 11.402], [9.734, 5.3, 9.254], [0.071, 2.704, 6.41], [8.96, 0.892, 5.433], [1.789, 4.295, 9.375], [7.89, 1.14, 14.225], [0.008, 2.81, 10.492], [9.466, 8.868, 11.184], [9.948, 10.167, 5.901], [8.339, 5.241, 7.237], [8.464, 3.611, 5.219], [7.347, 1.678, 8.7], [10.468, 9.654, 12.105], [7.576, 10.075, 14.507], [0.918, 5.992, 15.772], [4.161, 2.634, 6.403], [5.199, 0.071, 7.552], [8.218, 5.172, 5.618], [0.951, 0.298, 5.899], [2.693, 2.35, 5.731], [10.4, 7.28, 5.619], [2.547, 5.174, 7.162], [3.906, 0.121, 8.53], [10.158, 8.827, 9.677], [8.208, 7.57, 8.518], [5.4, 6.366, 7.085], [3.919, 6.022, 5.035], [6.625, 0.3, 8.26], [1.715, 1.569, 8.06], [1.784, 0.517, 10.372], [4.995, 1.237, 6.426], [9.597, 8.398, 8.249], [3.162, 4.442, 8.49], [3.12, 7.67, 6.963], [1.366, 6.71, 5.217], [6.655, 5.131, 11.149], [4.912, 9.236, 15.415], [1.772, 9.682, 22.961], [1.774, 6.185, 22.965], [6.149, 0.596, 17.149], [1.688, 4.544, 18.942], [1.771, 2.682, 22.962], [7.009, 8.349, 15.414], [1.305, 2.652, 19.421], [7.283, 7.867, 19.012], [6.311, 6.938, 14.272], [8.278, 9.595, 18.65], [8.594, 7.395, 16.067], [3.439, 8.063, 17.778], [4.178, 4.435, 20.952], [9.956, 6.166, 13.682], [9.427, 4.44, 20.95], [2.923, 7.933, 22.537], [2.942, 6.136, 19.24], [5.77, 6.373, 19.343], [9.431, 7.932, 20.952], [8.416, 4.344, 16.477], [2.92, 0.933, 22.534], [6.698, 0.935, 21.148], [4.776, 9.586, 17.483], [0.337, 9.683, 21.432], [5.588, 6.184, 21.436], [1.759, 7.812, 18.908], [2.594, 4.4, 15.484], [9.424, 0.939, 20.949], [1.452, 4.435, 21.147], [9.464, 9.687, 22.9], [9.462, 2.687, 22.901], [5.906, 4.653, 17.296], [9.465, 6.184, 22.907], [6.18, 7.921, 17.284], [0.183, 4.342, 17.635], [9.837, 6.272, 17.168], [7.444, 4.163, 18.424], [6.702, 4.436, 21.146], [0.471, 6.2, 19.314], [6.264, 2.685, 19.333], [3.307, 0.503, 17.441], [4.174, 0.934, 20.951], [7.025, 6.184, 22.964], [4.215, 9.685, 22.909], [0.374, 7.958, 17.521], [9.977, 2.706, 16.547], [8.169, 0.935, 22.533], [1.061, 9.695, 19.359], [4.215, 6.182, 22.905], [8.174, 7.934, 22.536], [1.457, 7.934, 21.146], [2.92, 4.432, 22.536], [7.021, 2.686, 22.963], [6.705, 7.933, 21.147], [5.584, 2.686, 21.435], [7.023, 9.683, 22.962], [7.185, 0.891, 18.779], [3.077, 4.365, 17.495], [5.585, 9.683, 21.436], [8.462, 2.34, 18.081], [0.301, 1.02, 17.381], [0.335, 2.685, 21.432], [6.603, 2.107, 14.384], [8.172, 4.435, 22.535], [1.449, 0.934, 21.145], [1.762, 0.902, 18.632], [0.337, 6.185, 21.436], [2.216, 5.439, 13.736], [4.406, 6.079, 17.825], [4.18, 7.94, 20.954], [4.211, 2.684, 22.904], [5.808, 3.747, 11.422], [10.01, 9.66, 17.848], [5.766, 9.624, 19.318], [6.736, 8.541, 9.67], [4.235, 3.466, 14.881], [4.066, 6.086, 15.778], [0.918, 1.332, 12.567], [4.366, 1.192, 14.93], [6.414, 4.555, 15.067], [3.94, 7.446, 13.948], [0.202, 5.16, 11.514], [1.683, 8.525, 12.024], [8.298, 6.13, 18.61], [1.584, 7.9, 13.836], [0.182, 1.303, 9.466], [7.966, 5.126, 12.135]]}, "structure_after_r2SCAN": {"cell_angstrom": [10.5, 10.5, 28.0], "elements": "O Si O Si O O O Si Si Si Si O O O O O O O Si O O O O O O O O Si Si O O O Si Si Si Si O O O O O Si O Si Si O O Si O O O Si Si Si O O Si O O O O O O O O O O Si Si O O Si O O O O Hf O Hf O Hf O O O O O O O Hf O O O O Hf O Hf Hf Hf Hf Hf O O O O O O O O Hf Hf O O O O O O O O Hf Hf O O Hf O Hf O O Hf O Hf O Hf O O Hf O Hf O Hf Hf O Hf O O O Li O Li O O La La La La O Li O O Li O", "tags": "1110001101110111100011001101110100101100111100011110000000010000010000011221121111111212211212212211222212111121112221121222222221121121221211221111111111111111", "positions_angstrom": [[2.743, -0.169, 13.476], [1.109, 5.904, 14.154], [6.274, 2.635, 9.251], [8.991, 2.382, 6.138], [5.299, 9.043, 7.037], [9.316, 6.219, 5.052], [9.12, 7.131, 11.486], [7.671, 0.447, 11.236], [4.609, 7.704, 7.62], [0.238, 4.341, 9.858], [5.425, 2.324, 10.6], [8.412, 0.863, 12.574], [9.418, 9.768, 7.399], [9.36, 0.935, 14.848], [7.192, 5.342, 9.623], [3.27, 7.235, 11.396], [4.124, 5.326, 9.439], [3.86, 3.095, 7.925], [1.38, 1.75, 6.497], [6.755, 5.609, 5.044], [1.266, 2.247, 15.077], [4.855, 7.748, 9.244], [10.026, 8.776, 5.051], [5.055, 3.831, 5.786], [3.87, 2.076, 10.268], [8.361, 1.089, 9.907], [8.08, 2.36, 7.492], [4.326, 6.642, 10.405], [9.486, 5.689, 12.14], [7.938, 9.332, 11.016], [10.437, 7.407, 7.25], [6.105, 0.95, 11.24], [5.292, 5.45, 5.718], [2.692, 6.386, 6.069], [2.812, 1.1, 9.347], [8.342, 5.941, 8.678], [5.647, 6.272, 11.361], [9.838, 5.566, 9.166], [0.071, 2.704, 6.41], [8.96, 0.892, 5.433], [1.81, 4.274, 9.366], [7.983, 0.457, 14.158], [-0.424, 2.926, 9.779], [9.506, 8.671, 11.206], [9.948, 10.167, 5.901], [8.339, 5.241, 7.237], [8.464, 3.611, 5.219], [7.413, 1.639, 8.719], [10.501, 9.37, 12.2], [7.709, 9.372, 14.303], [0.993, 5.21, 15.622], [4.161, 2.634, 6.403], [5.199, 0.071, 7.552], [8.218, 5.172, 5.618], [0.951, 0.298, 5.899], [2.693, 2.35, 5.731], [10.4, 7.28, 5.619], [2.547, 5.174, 7.162], [3.906, 0.121, 8.53], [10.174, 8.756, 9.691], [8.208, 7.57, 8.518], [5.4, 6.366, 7.085], [3.919, 6.022, 5.035], [6.625, 0.3, 8.26], [1.715, 1.569, 8.06], [1.754, 0.638, 10.43], [4.995, 1.237, 6.426], [9.597, 8.398, 8.249], [3.162, 4.442, 8.49], [3.12, 7.67, 6.963], [1.366, 6.71, 5.217], [6.697, 5.026, 11.145], [5.063, 8.526, 15.251], [1.825, 8.849, 22.753], [1.826, 5.351, 22.757], [6.298, -0.25, 16.982], [1.845, 3.726, 18.75], [1.823, 1.848, 22.753], [7.143, 7.648, 15.281], [1.454, 1.839, 19.23], [7.391, 7.039, 18.816], [6.456, 6.248, 14.15], [8.39, 8.767, 18.459], [8.658, 6.684, 16.079], [3.528, 7.276, 17.572], [4.23, 3.601, 20.744], [10.046, 5.835, 13.626], [9.479, 3.606, 20.742], [2.976, 7.099, 22.329], [3.071, 5.327, 19.03], [5.868, 5.534, 19.136], [9.483, 7.098, 20.744], [8.524, 3.552, 16.344], [2.972, 0.099, 22.326], [6.751, 0.101, 20.94], [4.886, 8.777, 17.341], [0.39, 8.849, 21.224], [5.64, 5.35, 21.228], [1.868, 6.998, 18.728], [2.674, 3.717, 15.244], [9.476, 0.105, 20.741], [1.505, 3.601, 20.939], [9.516, 8.853, 22.692], [9.514, 1.853, 22.693], [5.984, 3.848, 17.11], [9.518, 5.35, 22.699], [6.236, 7.103, 17.106], [0.35, 3.526, 17.436], [9.94, 5.464, 17.058], [7.511, 3.356, 18.258], [6.755, 3.602, 20.938], [0.584, 5.365, 19.101], [6.352, 1.851, 19.125], [3.455, -0.265, 17.297], [4.226, 0.1, 20.743], [7.077, 5.35, 22.756], [4.267, 8.852, 22.701], [0.501, 7.144, 17.339], [10.069, 1.926, 16.457], [8.222, 0.101, 22.325], [1.16, 8.871, 19.161], [4.267, 5.348, 22.697], [8.226, 7.1, 22.327], [1.51, 7.1, 20.937], [2.972, 3.598, 22.327], [7.074, 1.852, 22.754], [6.757, 7.099, 20.939], [5.636, 1.852, 21.227], [7.076, 8.849, 22.754], [7.31, 0.062, 18.63], [3.175, 3.584, 17.236], [5.638, 8.849, 21.228], [8.589, 1.527, 17.937], [0.479, 0.254, 17.201], [0.387, 1.851, 21.224], [6.696, 1.385, 14.456], [8.224, 3.601, 22.327], [1.501, 0.1, 20.937], [1.896, 0.079, 18.498], [0.389, 5.352, 21.228], [2.266, 4.882, 13.554], [4.52, 5.308, 17.616], [4.232, 7.106, 20.746], [4.264, 1.85, 22.696], [5.815, 3.668, 11.471], [10.121, 8.831, 17.594], [5.874, 8.801, 19.134], [6.769, 8.365, 9.738], [4.229, 2.708, 14.536], [4.221, 5.272, 15.542], [1.002, 0.932, 12.966], [4.448, 0.464, 14.925], [6.445, 3.847, 14.897], [4.063, 6.831, 13.812], [0.181, 4.911, 11.399], [1.856, 8.497, 12.483], [8.396, 5.287, 18.483], [1.75, 7.356, 13.991], [0.168, 1.271, 9.49], [8.015, 4.917, 12.089]]}, "run_times": ["melt and quench of 2 cells with the learned potential PET-MAD, 64 runs (160 atoms): 3,018 to 5,734 s each on 4 vCPUs (AMD EPYC, Intel Xeon).", "r²SCAN relaxation, 128 runs (160 atoms): 147 to 932 s each on 16 vCPUs (AMD EPYC, Intel Xeon).", "HSE06 single point, 4 runs (160 atoms): 391 to 880 s each on 16 vCPUs (AMD EPYC, Intel Xeon)."]}